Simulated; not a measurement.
{"formula": "Pb5Zr3Ti2O15", "space_group": "Cmm2", "property": "second-order optical susceptibility", "method": {"name": "r²SCAN perturbation theory to third order, for the electrons at low frequency with the ions held", "program": "The DFT code, with our own scripts for the figures over directions", "known_error": "In our tests on 17 crystals with gaps over 1.5 eV in r²SCAN, a main entry was typically 15% from the one measured with infrared light and at worst 3 times it, in NaNO₂, and small entries were far rougher."}, "notes": ["The response has local fields but no excitons, and keeps r²SCAN's own gap, which is about 2.8 eV on its k-mesh, though a mesh can miss the band edges.", "d is half of χ⁽²⁾, in Voigt's notation with x, y and z along a, b and c. Symmetry, and Kleinman's at low frequency, gives the entries that aren't listed, and all change sign in the inverted crystal.", "A powder's d is Kurtz and Perry's root mean square over orientations, which ignores phase matching. The largest d is a size, without its sign.", "Miller's ratio is the powder's d over the cube of the mean linear susceptibility.", "Where a cation has a lone pair, as Pb, Bi and Sn can, r²SCAN can greatly overstate the polar distortion, as it did in PbTiO₃ and Sn₂P₂S₆.", "The tests that give the known error had no compound of Pb.", "The values leave out spin–orbit coupling.", "The remaining notes are on the crystal's structure and ground state.", "The gap in r²SCAN is typically 20 to 30% too narrow, by our tests."], "caution": "Some of these results are doubtful; see the notes after them.", "structure": {"cell": {"a": 5.692, "b": 28.484, "c": 4.302}, "sites": [["Pb", "2a", 0, 0, 0], ["Pb", "4e", 0, 0.2032, 0.0131], ["Pb", "4e", 0, 0.3966, 0.0047], ["Zr", "2b", 0, 0.5, 0.5668], ["Zr", "4e", 0, 0.1037, 0.5698], ["Ti", "4e", 0, 0.2977, 0.5634], ["O", "2b", 0, 0.5, 0.1096], ["O", "4c", 0.25, 0.25, 0.6586], ["O", "4e", 0, 0.1043, 0.1116], ["O", "4e", 0, 0.2967, 0.1571], ["O", "8f", 0.2369, 0.3457, 0.6532], ["O", "8f", 0.2477, 0.0516, 0.6505]], "relaxed_in": "r²SCAN", "starting_structure": "a calculated one from the Alexandria database"}, "values": {"powder_d_pm_per_V": 10.3, "largest_d_with_pump_and_harmonic_polarised_alike_pm_per_V": 12.4, "light_polarised_for_that_d": "at θ = 55° from z and φ = 0° from x", "d_pm_per_V": {"d31": 10.7, "d32": 10.3, "d33": 0.0}, "refractive_indices_for_light_polarised": {"along a": 2.421, "along b": 2.42, "along c": 2.355}, "miller_ratio_pm_per_V": 0.096}, "measured": ["Measured on PbZr0.6Ti0.4O3 (alloy, R3m): refractive index 2.45 (film, at 800 nm, ellipsometry)."], "ground_state": {"method": "r²SCAN", "program": "dft", "energy_above_hull_meV_per_atom": 31, "magnetic_order": "none"}, "notes_on_the_results": {"notes": ["A vibration at Γ is imaginary, at 48i cm⁻¹, so in r²SCAN the crystal would distort, unless zero-point motion or heat holds it. The values are for the structure as it stands."]}, "run_times": {"this_property": ["r²SCAN DFPT Raman tensors and χ⁽²⁾ with their ground state (25 atoms, 12 k-points, 84-point k-mesh for the density and further k-points of its own for the field's response): 3.9 min on 16 vCPUs (AMD EPYC)."]}}